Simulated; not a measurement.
{"guest": "F", "face": "PtSi(011)", "about": "F on the face and between the atoms under it. That bears on whether it gathers at the face of a growing film of PtSi, or is buried in it. The face was cut from the crystal with a = 5.66, b = 3.63, c = 5.97 Å, with Si outermost.", "coverage": "1 F atom in the cell, or 1.3 on each nm²", "method": "Plane-wave PAW DFT in VASP 6.6.1, with its usual datasets at 450 eV. rev-vdW-DF2 made the structures, from the proposals of the learned potential PET-MAD. RPBE, BEEF-vdW and r²SCAN+rVV10 are single points on those, with all lengths scaled to each one's own lattice. The face is an ideal one, in a small cell with no other defect, and energies are electronic unless they say otherwise. The slab is Pt32Si32, 11.3 Å thick with its lowest 20 atoms held, in a cell of 0.79 nm² by 24.9 Å. Its k-mesh is 3×3 for structures and 4×4 shifted for energies, which are extrapolated from a Gaussian smearing of 0.2 eV, and have a dipole correction. The slab's runs have no spin, and each state was tested for a magnet from one start in rev-vdW-DF2. As the clean slab relaxed, an atom moved by 0.34 Å from the ideal cut. Against rev-vdW-DF2's, lengths are +0.7% in RPBE, +0.5% in BEEF-vdW, -0.5% in r²SCAN+rVV10. A depth is measured from the surface that a ball of radius 4 Å traces as it rolls over the film's nuclei. An atom is on the face where that is negative, shallow down to 2.37 Å, and deep from there to 4.73 Å.", "search": "PET-MAD relaxed 224 starts of the atom, on the face and under it, and found 25 minima that leave the other atoms on their sites. DFT relaxed the lowest few of each zone. A zone's state is the lowest that ended there. Any structure in which whole planes of the film had slid was set aside, even if lower, since these values are for the unfaulted film. PET-MAD then tried 96 bands between near minima, and 48 pushes of the atom. A top is the highest saddle that DFT converged on the lowest route that was found between two states, and was followed down on both sides. A route may begin at any site on the face whose depth is less than −0.8 Å, since moves along the face are taken to be easier. A lower state or route may exist, and a hop this near the face needn't have the bulk's barrier. Last, as a test, each buried state with a film atom over 0.6 Å off its clean site was shaken at random, by about 0.08 Å an atom, and relaxed again. One such shake can miss an unstable state.", "known_errors": ["Our check against measurements, mostly quoted ones, had only lone atoms in pure metals, with no halogen and only two on a lattice site. It added the interstitials' zero-point energies. For the deepest H's energy against the enthalpy of solution in the bulk, in 14 cases (H), rev-vdW-DF2 was off by a mean 0.11 eV (24% of their mean size), and by 21% in the changes between them, which met our mark. The first figure is 42% in RPBE, 52% in BEEF-vdW and 23% in r²SCAN+rVV10. For the face's state against the deepest, beside the enthalpy of segregation, in 15 cases (C, S, Si and H), rev-vdW-DF2 was off by a mean 0.29 eV (23% of their mean size), and by 56% in the changes between them, which missed our mark. The first figure is 25% in RPBE, 25% in BEEF-vdW and 30% in r²SCAN+rVV10. Those on a lattice site were off by 0.70 eV (50%) and 0.75 eV (79%), against measurements that we had marked beforehand as weak.", "For the barriers against measured ones, most of which are of diffusion in the bulk and were set beside the inner hop's, in 15 cases (C, H, N and O), rev-vdW-DF2 was off by a mean 0.24 eV (18% of their mean size), and by 34% in the changes between them, which missed our mark. The first figure is 17% in RPBE, 19% in BEEF-vdW and 19% in r²SCAN+rVV10.", "In random samples, the differences between a case's states and tops moved by a mean 0.01 eV (1% of their mean size) and at most 0.10 eV, in 174 cases, with two more k-points each way in rev-vdW-DF2. Lone atoms' formation energies then moved by a mean 0.01 eV (1% of their mean size) and at most 0.14 eV, in 171 cases. The Bader charges' grid wasn't tested.", "Our DFT code, a second code with its own datasets, differed on the energies between states and tops by a mean 0.02 eV (1% of their mean size) and at most 0.14 eV, in 122 cases, and in r²SCAN+rVV10 by a mean 0.02 eV (1% of their mean size) and at most 0.15 eV, in 122 cases. It didn't repeat the formation energies.", "On lattice sites, a larger slab moved those differences in rev-vdW-DF2 by a mean 0.11 eV (13% of their mean size) and at most 0.53 eV, in 18 cases, and the formation energies by a mean 0.09 eV (5% of their mean size) and at most 0.59 eV, in 20 cases.", "Between the atoms, a larger slab moved those differences in rev-vdW-DF2 by a mean 0.08 eV (4% of their mean size) and at most 0.37 eV, in 9 cases, and the formation energies by a mean 0.05 eV (4% of their mean size) and at most 0.20 eV, in 9 cases.", "With three times the starts, on the same potential, 1 of 119 states and 1 of 15 tops were new or over 0.05 eV lower."], "states": {"on the face": {"formation_energy_eV": {"from": "HF less ½ H2, in the gas", "rev-vdW-DF2": -1.81, "RPBE": -1.65, "BEEF-vdW": -1.82, "r²SCAN+rVV10": -2.04, "range": "0.39 eV, 21% of their mean size", "signs": "agree"}, "in_rev-vdW-DF2": {"depth_Å": -1.62, "height_over_the_clean_face's_outermost_atoms_Å": 1.49, "nearest_neighbours_Å": {"Si": [1.62]}, "bader_charge_e": -0.84, "largest_move_of_a_film_atom_Å": 0.11, "strain_energy_of_the_film_without_its_guests_on_the_structures_mesh_eV": 0.05, "wavenumbers_cm-1": "113 137 634", "it_and_its_neighbours_Å": "F 0.00 0.00 1.49; Si 0.19 0.22 -0.10"}}, "shallow": {"formation_energy_eV": {"from": "HF less ½ H2, in the gas", "rev-vdW-DF2": 1.41, "RPBE": 1.69, "BEEF-vdW": 1.39, "r²SCAN+rVV10": 1.25, "range": "0.44 eV, 31% of their mean size", "signs": "agree"}, "energy_over_that_on_the_face_eV": {"rev-vdW-DF2": 3.22, "RPBE": 3.34, "BEEF-vdW": 3.21, "r²SCAN+rVV10": 3.29, "range": "0.13 eV, 4% of their mean size", "signs": "agree"}, "in_rev-vdW-DF2": {"depth_Å": 1.65, "height_over_the_clean_face's_outermost_atoms_Å": -2.56, "nearest_neighbours_Å": {"Si": [1.71]}, "bader_charge_e": -0.87, "largest_move_of_a_film_atom_Å": 1.01, "strain_energy_of_the_film_without_its_guests_on_the_structures_mesh_eV": 1.17, "wavenumbers_cm-1": "141 251 508", "it_and_its_neighbours_Å": "F 0.00 0.00 -2.56; Si -0.07 -0.09 -0.86"}}, "deep": {"formation_energy_eV": {"from": "HF less ½ H2, in the gas", "rev-vdW-DF2": 2.12, "RPBE": 2.37, "BEEF-vdW": 2.07, "r²SCAN+rVV10": 2.04, "range": "0.33 eV, 15% of their mean size", "signs": "agree"}, "energy_over_that_on_the_face_eV": {"rev-vdW-DF2": 3.92, "RPBE": 4.02, "BEEF-vdW": 3.88, "r²SCAN+rVV10": 4.08, "range": "0.20 eV, 5% of their mean size", "signs": "agree"}, "in_rev-vdW-DF2": {"depth_Å": 4.44, "height_over_the_clean_face's_outermost_atoms_Å": -5.15, "nearest_neighbours_Å": {"Si": [1.64]}, "bader_charge_e": -0.89, "largest_move_of_a_film_atom_Å": 0.68, "strain_energy_of_the_film_without_its_guests_on_the_structures_mesh_eV": 2.13, "wavenumbers_cm-1": "160 267 626", "it_and_its_neighbours_Å": "F 0.00 0.00 -5.15; Si 0.12 -0.14 -6.78"}}}, "barriers": {"rates": "By transition-state theory for one atom, at kT/h over the highest in free energy of the top and the two states, with no tunnelling or count of equivalent paths. Only that atom vibrates, harmonically and as in rev-vdW-DF2, with modes under 50 cm⁻¹ raised to that. At a top it has the two modes across its own motion.", "°C": [200, 300, 400], "from the face to the shallow state": {"route": "PET-MAD's route has 5 saddles, of which DFT tried the highest 3. DFT tried the tops of 2 routes.", "inward": {"barrier_eV": {"rev-vdW-DF2": 4.32, "RPBE": 4.55, "BEEF-vdW": 4.39, "r²SCAN+rVV10": 4.67, "range": "0.35 eV, 8% of their mean size"}, "rev-vdW-DF2_zero_point_change_to_the_top_eV": -0.01, "rev-vdW-DF2_prefactor_at_300_°C_per_s": "2.1e+12", "log10_rate_constant_per_s": {"rev-vdW-DF2": [-33.6, -25.6, -19.9], "RPBE": [-36.1, -27.6, -21.7], "BEEF-vdW": [-34.3, -26.1, -20.4], "r²SCAN+rVV10": [-37.3, -28.6, -22.5], "range": [3.7, 3.0, 2.6]}}, "outward": {"barrier_eV": {"rev-vdW-DF2": 1.11, "RPBE": 1.21, "BEEF-vdW": 1.18, "r²SCAN+rVV10": 1.38, "range": "0.27 eV, 22% of their mean size"}, "rev-vdW-DF2_zero_point_change_to_the_top_eV": -0.01, "rev-vdW-DF2_prefactor_at_300_°C_per_s": "3.7e+12", "log10_rate_constant_per_s": {"rev-vdW-DF2": [0.9, 2.9, 4.4], "RPBE": [-0.2, 2.0, 3.6], "BEEF-vdW": [0.1, 2.3, 3.8], "r²SCAN+rVV10": [-2.0, 0.6, 2.4], "range": [2.9, 2.3, 2.0]}}, "top_in_rev-vdW-DF2": {"depth_Å": 0.85, "height_over_the_clean_face's_outermost_atoms_Å": -1.5, "nearest_neighbours_Å": {"Si": [1.76, 1.95]}, "bader_charge_e": -0.95, "largest_move_of_a_film_atom_Å": 1.72, "strain_energy_of_the_film_without_its_guests_on_the_structures_mesh_eV": 2.46, "wavenumbers_cm-1": "271 418", "it_and_its_neighbours_Å": "F 0.00 0.00 -1.50; Si 0.06 1.71 -1.91; Si -1.19 -0.26 0.03"}, "minima_on_its_two_sides_in_rev-vdW-DF2": {"outer": {"is": "with one of the film's atoms moved by over 1.5 Å", "depth_Å": -0.56, "eV_against_the_top_on_the_structures_mesh": -0.89}, "inner": {"is": "with one of the film's atoms moved by over 1.5 Å", "depth_Å": 1.29, "eV_against_the_top_on_the_structures_mesh": -0.29}}}, "from the shallow state to the deep state": {"route": "PET-MAD's route has 10 saddles, of which DFT tried the highest 4. DFT tried the tops of 2 routes.", "inward": {"barrier_eV": {"rev-vdW-DF2": 1.81, "RPBE": 1.86, "BEEF-vdW": 1.82, "r²SCAN+rVV10": 2.08, "range": "0.27 eV, 14% of their mean size"}, "rev-vdW-DF2_zero_point_change_to_the_top_eV": -0.01, "rev-vdW-DF2_prefactor_at_300_°C_per_s": "4.5e+12", "log10_rate_constant_per_s": {"rev-vdW-DF2": [-6.6, -3.2, -0.8], "RPBE": [-7.1, -3.6, -1.2], "BEEF-vdW": [-6.7, -3.3, -0.9], "r²SCAN+rVV10": [-9.4, -5.6, -2.8], "range": [2.8, 2.4, 2.0]}}, "outward": {"barrier_eV": {"rev-vdW-DF2": 1.11, "RPBE": 1.18, "BEEF-vdW": 1.14, "r²SCAN+rVV10": 1.29, "range": "0.18 eV, 15% of their mean size"}, "rev-vdW-DF2_zero_point_change_to_the_top_eV": -0.02, "rev-vdW-DF2_prefactor_at_300_°C_per_s": "5.7e+12", "log10_rate_constant_per_s": {"rev-vdW-DF2": [1.1, 3.2, 4.6], "RPBE": [0.3, 2.5, 4.0], "BEEF-vdW": [0.8, 2.9, 4.4], "r²SCAN+rVV10": [-0.8, 1.6, 3.3], "range": [1.9, 1.6, 1.3]}}, "top_in_rev-vdW-DF2": {"depth_Å": 3.33, "height_over_the_clean_face's_outermost_atoms_Å": -4.44, "nearest_neighbours_Å": {"Si": [1.65]}, "bader_charge_e": -0.9, "largest_move_of_a_film_atom_Å": 0.71, "strain_energy_of_the_film_without_its_guests_on_the_structures_mesh_eV": 2.78, "wavenumbers_cm-1": "172 575", "it_and_its_neighbours_Å": "F 0.00 0.00 -4.44; Si -0.36 1.27 -5.43"}, "minima_on_its_two_sides_in_rev-vdW-DF2": {"outer": {"is": "deep", "depth_Å": 2.42, "eV_against_the_top_on_the_structures_mesh": -0.49}, "inner": {"is": "deep", "depth_Å": 4.04, "eV_against_the_top_on_the_structures_mesh": -0.46}}}}, "run_times": ["rev-vdW-DF2 single points on a crystal at several volumes in VASP (8 atoms): 790 s on 16 vCPUs (AMD EPYC).", "RPBE single points on a crystal at several volumes in VASP (8 atoms): 208 s on 16 vCPUs (AMD EPYC).", "BEEF-vdW single points on a crystal at several volumes in VASP (8 atoms): 862 s on 16 vCPUs (AMD EPYC).", "r²SCAN+rVV10 single points on a crystal at several volumes in VASP (8 atoms): 845 s on 16 vCPUs (AMD EPYC).", "a search with the learned potential PET-MAD, 6 runs (64 to 65 atoms): 18 to 4,579 s each on 16 vCPUs (AMD EPYC).", "rev-vdW-DF2 relaxation of a slab in VASP, with the learned potential PET-MAD choosing the steps, 14 runs (64 to 65 atoms): 413 to 2,483 s each on 16 vCPUs (AMD EPYC, Intel Xeon).", "rev-vdW-DF2 single point on a slab in VASP, with Bader's charges by critic2, 7 runs (64 to 65 atoms): 338 to 595 s each on 16 vCPUs (AMD EPYC, Intel Xeon).", "RPBE, BEEF-vdW and r²SCAN+rVV10 single points on a slab in VASP, 6 runs (64 to 65 atoms): 1,620 to 2,708 s each on 16 vCPUs (AMD EPYC, Intel Xeon).", "rev-vdW-DF2 test for spin in VASP (64 atoms): 1,245 s on 16 vCPUs (AMD EPYC).", "rev-vdW-DF2 test for spin, force constants of a guest, and single point without it in VASP, 5 runs (65 atoms): 3,422 to 9,550 s each on 16 vCPUs (AMD EPYC, Intel Xeon).", "rev-vdW-DF2 search for a saddle in VASP, with the learned potential PET-MAD choosing the steps, 10 runs (65 atoms): 975 to 4,081 s each on 16 vCPUs (AMD EPYC, Intel Xeon).", "rev-vdW-DF2 relaxations from a saddle's two sides in VASP, with the learned potential PET-MAD choosing the steps, 3 runs (65 atoms): 2,290 to 7,556 s each on 16 vCPUs (AMD EPYC, Intel Xeon).", "rev-vdW-DF2 band between two minima in VASP, with the learned potential PET-MAD choosing the steps (65 atoms): 4,712 s on 32 vCPUs (AMD EPYC).", "rev-vdW-DF2 relaxation of a molecule, and its single points in four functionals, in VASP, 2 runs (2 atoms): 132 to 278 s each on 16 vCPUs (AMD EPYC, Intel Xeon)."]}